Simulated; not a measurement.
{"formula": "Mo3Te4", "space_group": "R-3", "property": "plasma frequency and Fermi velocity", "method": {"name": "r²SCAN", "program": "The DFT code and BoltzTraP2 26.3.1", "known_error": "In our tests on 28 metals, its plasma frequencies missed the measured ones by 13% in the median and were mostly too high, most of all in the magnets Fe and FeSn, at 1.7 and 2.6 times the measured."}, "notes": ["BoltzTraP2 interpolated the bands from 2300 irreducible k-points. The sums over the Fermi surface are at 300 K, without spin–orbit coupling. The plasma frequency is Drude's, unscreened. All electrons are taken to have one mean free path λ, which isn't calculated. Correlations that make electrons heavier are left out."], "caution": "The crystal's structure or ground state is in some doubt; see the notes after the results.", "structure": {"cell": {"a": 10.364, "c": 11.928}, "sites": [["Mo", "18f", 0.0132, 0.155, 0.4049], ["Te", "6c", 0, 0, 0.215], ["Te", "18f", 0.0091, 0.3709, 0.2534]], "relaxed_in": "r²SCAN", "starting_structure": "a measured one from the Crystallography Open Database"}, "values": {"plasma_frequency_eV": 0.98, "rms_fermi_velocity_1e5_m_per_s": 1.9, "resistivity_times_mean_free_path_1e-16_ohm_m2": 108, "lowest_plasma_frequency_eV": 0.67, "highest_plasma_frequency_eV": 1.1, "resistivity_times_mean_free_path_along_best_axis_1e-16_ohm_m2": 90.6, "resistivity_times_mean_free_path_along_worst_axis_1e-16_ohm_m2": 177}, "ground_state": {"method": "r²SCAN", "program": "dft", "energy_above_hull_meV_per_atom": 0, "magnetic_order": "none"}, "notes_on_the_results": {"notes": ["The plasma frequency is 1.10 eV in the ab plane and 0.67 along c, with a root mean square of 0.98.", "The resistivity times λ is 90.6 × 10⁻¹⁶ Ω m² in the ab plane and 177 along c, with a harmonic mean of 108.", "The remaining notes are on the crystal's structure and ground state.", "Its volume ends 6% larger than in the measured structure from which it began, which is beyond the usual error."]}, "run_times": {"this_property": ["r²SCAN single point with band energies, 10 runs (14 atoms, 128 k-points): from 15 s (bands at 46 k-points) to 3.6 min (bands at 1,150 k-points) on 16 vCPUs, summing to 16 min.", "BoltzTraP2, band interpolation and Boltzmann transport, 5 runs (14 atoms, 5 bands): from 3 s (342 irreducible k-points) to 28 s (2,300 irreducible k-points) on 4 vCPUs, summing to 45 s.", "Together these used 4.2 vCPU-hours."]}}